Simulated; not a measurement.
{"formula": "VTe5", "space_group": "Cmcm", "property": "one free layer's structure and bands, and the energy to peel it off the crystal", "method": {"name": "r²SCAN+rVV10", "program": "dft", "known_error": "Layers with moments or a Hubbard U are all but untested against measurement, and in our tests of r²SCAN+rVV10 on others its exfoliation energies lay within the wide scatter of measurements for three crystals and 35% under the one measurement for a fourth, and of gapless layers only graphene has been compared, whose work function it put 0.3 eV too low."}, "notes": ["The layer's values leave out spin–orbit coupling.", "The free layer keeps the order of spins that it has within the crystal, and no other was tried.", "r²SCAN can give a metal moments that the real one lacks, so the layer's may be false, and so may the bands that it has with them.", "The shortest contact between the crystal's layers is Te–Te.", "The layer was relaxed with about 14 Å of vacuum between its images, keeping its symmetry, and wasn't tested for distortions or unstable vibrations. Its cell is converged to about 0.3% by its stress, with any steps made between relaxations in fixed cells.", "The space group and the ground state are the bulk crystal's, as are the sizes of the errors in the later notes, though their warnings about the method hold for the layer too.", "The remaining notes are on the crystal's structure and ground state.", "r²SCAN+rVV10 can give a metal moments that are too large, or that the real one lacks, and can choose the wrong order."], "caution": "Some of these results are doubtful; see the notes after them.", "structure": {"free_layer": {"layer_group_in_its_standard_setting": "pmmn", "cell": {"a": 3.92, "b": 13.501, "gamma": 90.0}, "columns": ["element", "x", "y", "height_Å", "moment_within_its_sphere_μB"], "atoms": [["V", 0.75, 0.25, -0.887, -1.59], ["V", 0.25, 0.75, 0.887, 1.59], ["Te", 0.25, 0.1516, -2.496, 0.1], ["Te", 0.25, 0.3484, -2.496, 0.1], ["Te", 0.75, 0.75, -1.161, -0.06], ["Te", 0.25, 0.57, -0.568, -0.05], ["Te", 0.25, 0.93, -0.568, -0.05], ["Te", 0.75, 0.07, 0.568, 0.05], ["Te", 0.75, 0.43, 0.568, 0.05], ["Te", 0.25, 0.25, 1.161, 0.06], ["Te", 0.75, 0.6516, 2.496, -0.1], ["Te", 0.75, 0.8484, 2.496, -0.1]], "relaxed_in": "r²SCAN+rVV10"}, "bulk_crystal": {"cell": {"a": 3.93, "b": 14.374, "c": 13.433}, "sites": [["V", "4c", 0, 0.1874, 0.25], ["Te", "4c", 0, 0.8297, 0.25], ["Te", "8f", 0, 0.2896, 0.0701], ["Te", "8f", 0, 0.4246, 0.6509]], "relaxed_in": "r²SCAN+rVV10", "starting_structure": "a calculated one from the Open Quantum Materials Database"}}, "values": {"exfoliation_energy_meV_per_Å2": 17.1, "exfoliation_energy_meV_per_atom": 75, "layer_band_gap_eV": 0.0, "layer_band_overlap_eV": 0.22, "layer_work_function_eV": 4.49, "layer_magnetic_order": "antiferromagnetic", "layer_thickness_between_outermost_nuclei_Å": 4.99, "layer_strain_when_freed_percent": {"least": -0.3, "greatest": 0.5}, "layer_spacing_in_the_crystal_Å": 7.19, "shortest_contact_between_layers_Å": 4.25}, "ground_state": {"method": "r²SCAN+rVV10", "program": "dft", "energy_above_hull_meV_per_atom": 73, "magnetic_order": "antiferromagnetic"}, "notes_on_the_results": {"notes": ["The layer's bands overlap only slightly, and the method makes gaps too narrow, so the real layer may have one."]}, "run_times": {"this_property": ["r²SCAN+rVV10 single point, 8 runs (spin-polarised): from 24 s (12 atoms, 56 k-points, cell with vacuum) to 6.1 min (24 atoms, 350 k-points) on 16 vCPUs (AMD EPYC), summing to 21 min.", "r²SCAN+rVV10 relaxation in a fixed cell, 4 runs (12 atoms, 70 k-points, spin-polarised, cell with vacuum): from 52 s (6 steps) to 67 s (5 steps) on 16 vCPUs (AMD EPYC), summing to 4.0 min.", "r²SCAN+rVV10 single point with band energies, 3 runs (12 atoms, 56 k-points, spin-polarised, cell with vacuum): from 63 s (bands at 33 k-points) to 1.8 min (bands at 74 k-points) on 16 vCPUs (AMD EPYC), summing to 4.1 min.", "Together these used 7.7 vCPU-hours."]}}